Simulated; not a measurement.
{"subject": "a clean grain boundary", "material": "Mo (bcc)", "boundary": "Σ55 (9-52)[11-2] symmetric tilt boundary", "method": "Plane-wave PAW DFT in our DFT code, at 0 K, without vibrations or spin–orbit coupling. The cell is a periodic bicrystal of 84 atoms, with two equivalent boundaries about 13 Å apart. r²SCAN relaxed its atoms (to 0.01 eV/Å, from a shaken start in place of the program's test for saddles) and its third vector, with the other two held at r²SCAN's bulk lattice. The boundary's energy is the bicrystal's excess over the perfect crystal, on the same k-points in the plane. The work of separation is the energy to part one boundary into two faces in the same repeat, so it has no plastic work and no larger reconstruction. The faces are as the cut leaves them, and may keep part of the boundary. r²SCAN relaxed the faces on a coarser mesh, and their energy is on the bicrystal's. The values in PBEsol and RPBE are single points on r²SCAN's structures, scaled evenly to each method's own bulk volume. The bicrystal's mesh has 66 k-points, a Gaussian smearing of 0.15 eV is extrapolated to none, and the smooth cutoff's middle is 450 eV in r²SCAN, 450 eV in PBEsol and 450 eV in RPBE. The search for lower electronic states was on for these energies.", "search": "Potentials only proposed the structures. 725 trials, many with annealing, varied the grains' slide and the boundary's number of atoms, in repeats of up to 2 coincidence cells. Most ran on the learned potential NEP89, and the learned potential PET-MAD ranked the best. The first two searches, which were independent, ended on the same energy. r²SCAN relaxed 4 candidates, and this is the lowest that ended soundly, or the simplest within 0.003 J/m² plus 0.7% of it. The cut is the weakest that the potential found among 71 flat and wavy ones, with the two weakest compared in r²SCAN.", "lab_check": "This sort missed its lab check, of clean boundaries in metals. The median of three of our higher-energy boundaries stood for a polycrystal. The energies were measured hot, and ours are at 0 K. Works of separation are unchecked.", "our_tests": "These are of samples from all our crystals. Of 62 boundaries searched again, about three times as long and from other seeds, 4 fell by 3 to 5% in energy and no other by over 1%. In 30, grains 1.7 times as thick changed the energy by 1.3% on average (at most 6.5%), and the excess volume by 0.03 Å (10% of its mean). Relaxing 13 again, with no symmetry and the program's own tolerances and test for saddles, left 12 within 0.5%, while one grain of the other transformed. On six, VASP's r²SCAN was within 3% of our DFT code's in the work of separation, and in the energy within 4%, or 0.003 J/m² for a twin of 0.02.", "geometry": {"relation": "The upper grain is the lower one turned by 180° about the boundary's normal.", "disorientation_deg": 38.6, "lower_grain's_directions": {"x": "[11-2]", "y": "[4 10 7]"}, "r²SCAN_lattice_constants_A": [3.151, 3.151, 3.151], "in_series": ["symmetric tilt about [11-2], at 38.6° (the tilt angle, which is 0° on (1-10))"]}, "boundary_energy_J_m2": {"r²SCAN": 2.218, "PBEsol": 2.174, "RPBE": 1.986}, "work_of_separation_J_m2": {"r²SCAN": 4.47, "PBEsol": 4.74, "RPBE": 3.84}, "agreement": "The methods agree on the sign of the boundary's energy, and span 10% of r²SCAN's value. The methods agree on the sign of the work of separation, and span 20% of r²SCAN's value.", "r²SCAN_form": {"about": "A bond joins atoms within 3.8 Å. An atom is disturbed if its nearest shells, of twelve or more atoms, lie, as a root mean square, over a tenth of the shortest bond from their places in either grain. A hole's radius is the distance from its middle to the nearest nucleus. Counts are for one boundary.", "excess_volume_A3_per_A2": 0.28, "repeat_in_coincidence_cells": 1, "repeat's_area_A2": 52.1, "the_boundary's_plane_is": "a glide plane", "disturbed_atoms_per_nm2": 30.7, "net_bonds_missing_per_nm2": 7.7, "bonds_cut_in_separation_per_nm2": 57.6, "shortest_distances_A": {"bicrystal": {"Mo–Mo": 2.4}, "bulk": {"Mo–Mo": 2.73}}, "roomiest_hole's_radius_A": {"bicrystal": 2.19, "bulk": 1.76}}, "r²SCAN_sites": {"about": "The 10 most disturbed of the boundary's unlike sites, and then the bulk's.", "columns": ["element", "height_over_the_boundary_A", "in_each_repeat", "bonds", "shortest_bond_A", "mean_bond_A", "voronoi_volume_A3", "bader_charge_e"], "rows": [["Mo", 0.55, 2, 12, 2.4, 2.89, 15.9, -0.15], ["Mo", 0.6, 2, 13, 2.59, 2.92, 16.3, -0.08], ["Mo", 0.8, 2, 15, 2.64, 3.05, 17.5, 0.09], ["Mo", 1.7, 2, 13, 2.4, 2.94, 15.6, -0.15], ["Mo", 1.03, 2, 15, 2.64, 3.1, 18.0, 0.07], ["Mo", 1.83, 2, 13, 2.59, 2.91, 16.7, 0.05], ["Mo", 2.35, 2, 14, 2.59, 3.0, 16.8, 0.02], ["Mo", 2.72, 2, 13, 2.58, 2.88, 15.6, -0.07], ["Mo", 2.08, 2, 14, 2.52, 2.93, 15.9, 0.03], ["Mo", 3.04, 2, 14, 2.69, 2.9, 15.8, 0.04], ["Mo", "bulk", null, 14, 2.73, 2.91, 15.6, 0.0]]}, "r²SCAN_other_forms": [{"repeat_in_coincidence_cells": 1, "boundary_energy_J_m2": 2.276, "excess_volume_A3_per_A2": 0.28}, {"repeat_in_coincidence_cells": 2, "boundary_energy_J_m2": 2.307, "excess_volume_A3_per_A2": 0.29}], "r²SCAN_structure": {"about": "The relaxed bicrystal, in Cartesian Å. One boundary lies at z = 12.90, and the other at about 0.", "cell": [[7.718, 0.0, 0.0], [-1.286, 6.745, 0.0], [0.0, 0.0, 25.805]], "atoms": ["Mo 3.64 0.93 0.55", "Mo 6.31 1.79 0.60", "Mo 1.10 2.62 0.80", "Mo 3.56 3.57 1.03", "Mo 6.03 4.42 1.70", "Mo 0.91 5.24 1.83", "Mo 3.55 6.07 2.08", "Mo 7.42 0.24 2.35", "Mo 2.25 1.08 2.72", "Mo 4.85 1.94 3.04", "Mo -0.30 2.77 3.31", "Mo 2.26 3.65 3.54", "Mo 4.81 4.51 3.91", "Mo -0.31 5.37 4.22", "Mo 2.26 6.22 4.50", "Mo 6.12 0.34 4.79", "Mo 0.97 1.20 5.09", "Mo 3.54 2.06 5.40", "Mo 6.12 2.91 5.71", "Mo 0.97 3.77 5.99", "Mo 3.53 4.63 6.30", "Mo 6.12 5.49 6.60", "Mo 0.96 6.35 6.91", "Mo 4.82 0.46 7.19", "Mo 7.39 1.32 7.50", "Mo 2.24 2.18 7.81", "Mo 4.81 3.03 8.11", "Mo -0.33 3.89 8.40", "Mo 2.24 4.75 8.69", "Mo 4.84 5.61 9.00", "Mo -0.33 6.47 9.36", "Mo 3.52 0.60 9.59", "Mo 6.08 1.43 9.87", "Mo 0.96 2.29 10.18", "Mo 3.51 3.13 10.55", "Mo 6.10 4.05 10.82", "Mo 1.02 4.87 11.07", "Mo 3.62 5.70 11.21", "Mo 6.09 6.55 11.87", "Mo 2.11 0.75 12.11", "Mo 4.63 1.58 12.30", "Mo -0.42 2.44 12.35", "Mo 2.79 5.81 13.46", "Mo 0.12 4.96 13.50", "Mo 5.33 4.13 13.70", "Mo 2.87 3.18 13.93", "Mo 0.41 2.33 14.60", "Mo 5.52 1.50 14.74", "Mo 2.88 0.68 14.98", "Mo -0.99 6.51 15.26", "Mo 4.18 5.66 15.63", "Mo 1.58 4.80 15.94", "Mo 6.73 3.97 16.21", "Mo 4.17 3.10 16.45", "Mo 1.63 2.24 16.81", "Mo 6.74 1.38 17.12", "Mo 4.18 0.52 17.41", "Mo 0.31 6.40 17.69", "Mo 5.46 5.55 17.99", "Mo 2.89 4.69 18.31", "Mo 0.31 3.83 18.61", "Mo 5.46 2.98 18.89", "Mo 2.90 2.12 19.20", "Mo 0.32 1.26 19.51", "Mo 5.47 0.40 19.81", "Mo 1.62 6.28 20.09", "Mo -0.96 5.43 20.40", "Mo 4.19 4.57 20.71", "Mo 1.62 3.72 21.02", "Mo 6.76 2.85 21.30", "Mo 4.20 2.00 21.59", "Mo 1.59 1.14 21.90", "Mo 6.76 0.28 22.26", "Mo 2.92 6.15 22.49", "Mo 0.35 5.31 22.77", "Mo 5.47 4.46 23.08", "Mo 2.92 3.61 23.45", "Mo 0.33 2.70 23.72", "Mo 5.41 1.87 23.97", "Mo 2.81 1.05 24.11", "Mo 0.34 0.19 24.77", "Mo 4.32 5.99 25.01", "Mo 1.81 5.16 25.21", "Mo 6.85 4.31 25.25"]}, "run_times": ["search for the boundary's low forms, on the learned potential NEP89 (in LAMMPS) and the learned potential PET-MAD, 2 runs: 396 to 583 s each on 16 vCPUs (AMD EPYC).", "r²SCAN relaxation of the bulk, in our DFT code (1 atoms): 12 s on 16 vCPUs (AMD EPYC).", "r²SCAN relaxation of one form of the boundary, with single points of it and of the perfect crystal, in our DFT code, 3 runs (82 to 84 atoms): 397 to 981 s each on 16 vCPUs (AMD EPYC).", "r²SCAN relaxation of one form of the boundary, with single points of it and of the perfect crystal, in our DFT code (170 atoms): 1,119 s on 32 vCPUs (AMD EPYC).", "r²SCAN single points of the bicrystal and the perfect crystal, in our DFT code, 2 runs (84 atoms): 1,444 to 1,454 s each on 16 vCPUs (AMD EPYC).", "search for the weakest cut, on the learned potential PET-MAD (84 atoms): 72 s on 16 vCPUs (AMD EPYC).", "r²SCAN relaxation and single point of the cleaved cell, in our DFT code, 2 runs (84 atoms): 2,230 to 3,424 s each on 16 vCPUs (AMD EPYC, Intel Xeon).", "PBEsol relaxation of the bulk, in our DFT code (1 atoms): 13 s on 16 vCPUs (AMD EPYC).", "PBEsol single points of the bicrystal and the perfect crystal, in our DFT code (84 atoms): 783 s on 16 vCPUs (AMD EPYC).", "PBEsol single point of the cleaved cell, in our DFT code (84 atoms): 579 s on 16 vCPUs (AMD EPYC).", "RPBE relaxation of the bulk, in our DFT code (1 atoms): 13 s on 16 vCPUs (AMD EPYC).", "RPBE single points of the bicrystal and the perfect crystal, in our DFT code (84 atoms): 1,003 s on 16 vCPUs (AMD EPYC).", "RPBE single point of the cleaved cell, in our DFT code (84 atoms): 527 s on 16 vCPUs (AMD EPYC).", "r²SCAN single points of the bicrystal and the perfect crystal, in our DFT code (170 atoms): 3,032 s on 32 vCPUs (Intel Xeon)."]}